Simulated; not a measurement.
{"formula": "KH4F5", "space_group": "I4_1/a", "property": "point defect", "of": {"defect": "Gd on K's site"}, "method": {"name": "r²SCAN supercell at one k-point, searched from several starting structures in PBEsol, corrected for its size, and set against HSE06's band edges, with the 4f electrons of Gd held in the core, as many as Gd³⁺ has", "program": "VASP 6.6.1, with our DFT code for the band edges and the permittivity, and pydefect 0.10.1 for the correction", "known_error": "This sort of defect wasn't checked systematically, but donors' levels deeper than 0.1 eV were 0.4 eV from measured ones on average, and anion vacancies' 0.6 eV; any level at which the 4f shell of Gd gains or loses an electron is missing, and so is any charge that needs one; formation energies were 0.5 eV off for Schottky and Frenkel pairs, nearly all in halides, and a like calculation of neutral oxygen vacancies was 0.8 eV off."}, "notes": ["Charges from +2 to 0 were calculated, in a supercell of 100 atoms whose images lie 11.7 Å apart. There, at one mean-value k-point, away from Γ, VASP relaxed eleven defect structures with PBEsol, and then, with r²SCAN, the best at each charge that the defect held. A relaxation stops, often at its first step in the second functional, once it is predicted to gain under 4 meV more in the first or 8 meV in the second, and that gain is counted. One that runs out of steps may have up to 50 meV left. The size correction (after Kumagai and Oba) uses a static permittivity of 3.5 to 3.9 by axis.", "Only the nearest neighbours are listed, so longer bonds may be left out.", "The remaining notes are on the crystal's structure and ground state.", "The gap of a halide in r²SCAN is typically 25 to 35% too narrow, by our tests."], "caution": "Some of these results are doubtful; see the notes after them.", "values": {"stable_charges": null, "transition_levels": null}, "structure": {"origin_choice": 2, "cell": {"a": 6.215, "c": 12.791}, "sites": [["K", "4a", 0, 0.25, 0.125], ["H", "16f", 0.1218, 0.0961, 0.6885], ["F", "4b", 0, 0.25, 0.625], ["F", "16f", 0.2045, 0.4927, 0.2714]], "relaxed_in": "r²SCAN", "starting_structure": "a measured one from the Crystallography Open Database"}, "ground_state": {"method": "r²SCAN", "program": "our DFT code", "energy_above_hull_meV_per_atom": 0, "magnetic_order": "none"}, "notes_on_the_results": {"notes": ["The band edges are HSE06's, by our DFT code, 9.9 eV apart. Aligned by the mean electrostatic potential, HSE06's valence-band top lies 1.17 eV below r²SCAN's, and its conduction-band bottom 0.29 eV above r²SCAN's, whose gap is 8.48 eV with the supercell's settings. Unless it is said below, a deep level stays put while those edges move, so its depth changes by that edge's shift.", "The defect's levels aren't settled, since at a charge of 0 the whole cell rearranged. Started from the same rearrangement, the perfect supercell gains nothing that matters in PBEsol, so the rearrangement is the defect's own, and reaches too far for this cell.", "The study goes on without counting those runs of the defect, so none of the numbers below is settled. As the Fermi level rises through the gap, the defect's charge goes from +2 to +1, then 0. (+2/+1) lies 8.11 eV above the valence-band top and 1.84 eV below the conduction-band bottom. (+1/0) lies 9.32 eV above the valence-band top and 0.63 eV below the conduction-band bottom.", "At a charge of +2, it has 8 F at 2.30 to 2.35 Å and 8 H at 3.11 to 3.13 Å, where K had 8 F at 2.72 Å and 8 H at 3.29 Å. At a charge of +1, with one unpaired electron and 89% of the atoms' spin on one Gd, it has 8 F at 2.39 to 2.43 Å and 8 H at 3.06 to 3.14 Å, where K had 8 F at 2.72 Å and 8 H at 3.29 Å, and 2 F atoms have moved 0.8 Å off their sites. At a charge of 0, it has 8 F at 2.43 to 2.47 Å and 8 H at 3.04 to 3.14 Å, where K had 8 F at 2.72 Å and 8 H at 3.29 Å, and 2 F atoms have moved 1.0 Å off their sites.", "Formation energy, not settled: 1.12 eV with the Fermi level in mid-gap (−8.83 eV at the valence-band top and 8.60 eV at the conduction-band bottom), under the conditions of growth that favour the defect most, with chemical potentials, counted from the elements at 0 K, of −9.90 eV for Gd and −4.27 eV for K, in equilibrium with H₂ gas at 1000 K and 1 bar, solid HF from our own calculations and solid GdF₃ (structure by analogy). Where the energy is below zero, the defect would form until it had moved the Fermi level.", "At a charge of +1 the defect can capture a hole from the valence-band top, which frees 8.11 eV. Its luminescence isn't settled, since its levels aren't, so these numbers are only for information. The atoms then move, by 4.9 amu^½ Å in mass-weighted distance, and give 1.69 eV to phonons, so the emission peaks at 6.41 eV. Of that relaxation, 0.68 eV is the correction for the cell's size, mostly for the ions' polarisation beyond it. The motion and its forces are only those within the cell. By the forces that set off that motion, the phonons' mean energy is 116 meV, and so the Huang–Rhys factor is 15. That makes the band 1.05 eV wide at half its height in the cold, and 1.06 eV at 300 K. The two states' parabolas cross 6.1 eV up, which is the classical barrier to capture without light. Any error in HSE06's gap passes into these energies.", "At a charge of 0 at least one starting structure didn't settle, or rearranged the whole cell, and is left out. The 4f electrons of Gd are held in the core, so any band edge, level or trapping that they would bring is left out. No run was made at a negative charge, since the search stops where PBEsol shows no level of the defect's own for more electrons, so such a state isn't ruled out.", "These further numbers aren't settled. Another state at a charge of 0 isn't counted, since the whole cell rearranged. If it is counted, then by r²SCAN's own states, at +2, +1 and 0, (+2/0) lies 2.95 eV below the conduction-band bottom.", "The remaining notes are on the crystal's structure and ground state.", "Its volume ends 8% smaller than in the measured structure from which it began, which is beyond the usual error."]}, "run_times": {"this_property": ["Our DFT code, r²SCAN single point, 2 runs (20 atoms): 7 s (36 k-points) and 15 s (144 k-points) on 4 vCPUs (AMD EPYC).", "Our DFT code, HSE06 single point with band energies (20 atoms, 3×3×3 k-mesh, bands at 1 k-point): 23 s on 16 vCPUs (AMD EPYC).", "Our DFT code, r²SCAN single point with band energies (20 atoms, 75 k-points, bands at 4 k-points): 7 s on 4 vCPUs (AMD EPYC).", "Our DFT code, r²SCAN DFPT Γ-point phonons, permittivity and Born charges with their ground state (20 atoms, 36 k-points, further k-points of its own for the field's response): 20 s on 16 vCPUs (AMD EPYC).", "pydefect, finite-size charge corrections, 10 runs: 2 to 3 s each on 4 vCPUs, summing to 25 s.", "Its runs, timed or not, include those on the perfect crystal, and any on an element, but not those behind its hull of competing phases."]}}